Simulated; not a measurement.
{"formula": "Ba2PtH6", "space_group": "Cmce", "property": "Seebeck coefficient against doping and temperature", "of": {"carriers": "holes"}, "method": {"name": "Boltzmann equation at a constant relaxation time, on HSE06's bands with spin–orbit coupling, as our own script fitted them to its levels and r²SCAN's", "program": "The DFT code and BoltzTraP2 26.3.1", "known_error": "In our only tests with gaps over 1 eV in r²SCAN, on three oxides and TiCoSb, whose gaps reach 2.2 eV, it fell short of all 14 measured coefficients, typically by a third."}, "notes": ["BoltzTraP2 interpolated the bands from 570 k-points that symmetry leaves distinct, and misses further points near the edges by about 2 meV.", "Each mass is that of one parabolic band with as many holes and the same conductivity or Seebeck coefficient.", "While one sign of carrier conducts, the coefficient depends on how the relaxation time changes with energy, and not on its length. The second set of values has scattering in proportion to the density of states, which in doped crystals missed measurements by more, nearly always falling short, and sometimes had the wrong sign.", "The highest power factor is sought among the dopings of 10¹⁷ to 10²¹ per cm³ that give the coefficient the carriers' own sign, and leave the Fermi level within 0.5 eV of the gap.", "Doping only moves the Fermi level in the static crystal's bands, which is crude at 10²¹ per cm³. Phonon drag and polarons are left out, and whether the crystal can be so doped or so heated isn't calculated.", "The remaining notes are on the crystal's structure and ground state.", "The gap in r²SCAN is typically 20 to 30% too narrow, by our tests."], "caution": "Some of these results are doubtful; see the notes after them.", "structure": {"cell": {"a": 14.505, "b": 5.991, "c": 5.992}, "sites": [["Ba", "8d", 0.3584, 0, 0], ["Pt", "4a", 0, 0, 0], ["H", "8d", 0.114, 0, 0], ["H", "8e", 0.25, 0.2502, 0.25], ["H", "8f", 0, 0.1965, 0.1965]], "relaxed_in": "r²SCAN", "starting_structure": "a calculated one from the Materials Project"}, "values": {"net_doping_per_cm3": [1e+18, 1e+19, 1e+20, 1e+21], "seebeck_coefficient_microvolt_per_K": {"300 K": [732, 534, 334, 127], "600 K": [766, 568, 369, 164], "900 K": [784, 586, 387, 182]}, "seebeck_coefficient_with_scattering_by_density_of_states_microvolt_per_K": {"300 K": [765, 566, 368, 164], "600 K": [805, 606, 407, 201], "900 K": [819, 621, 422, 215]}, "seebeck_coefficient_by_axis_microvolt_per_K": {"a": {"300 K": [698, 499, 301, 105], "600 K": [743, 545, 346, 145], "900 K": [772, 575, 376, 178]}, "b": {"300 K": [732, 533, 334, 127], "600 K": [766, 568, 368, 164], "900 K": [784, 585, 386, 182]}, "c": {"300 K": [733, 534, 335, 128], "600 K": [767, 568, 369, 164], "900 K": [785, 586, 387, 183]}}, "conductivity_over_relaxation_time_1e18_per_ohm_m_s": {"300 K": [0.049, 0.49, 4.8, 46], "600 K": [0.046, 0.46, 4.6, 44], "900 K": [0.044, 0.44, 4.4, 43]}, "conductivity_over_relaxation_time_by_axis_1e18_per_ohm_m_s": {"a": {"300 K": [0.00041, 0.0041, 0.04, 0.32], "600 K": [0.00031, 0.0031, 0.03, 0.27], "900 K": [0.00027, 0.0027, 0.027, 0.25]}, "b": {"300 K": [0.073, 0.73, 7.2, 69], "600 K": [0.068, 0.68, 6.8, 66], "900 K": [0.066, 0.66, 6.5, 64]}, "c": {"300 K": [0.073, 0.72, 7.2, 70], "600 K": [0.068, 0.68, 6.8, 67], "900 K": [0.066, 0.66, 6.6, 65]}}, "fermi_level_below_the_valence_band_top_eV": {"300 K": [-0.17, -0.11, -0.05, 0.03], "600 K": [-0.37, -0.25, -0.13, 0.01], "900 K": [-0.58, -0.4, -0.22, -0.02]}, "conductivity_mass_in_electron_masses": {"300 K": [0.58, 0.58, 0.58, 0.61], "600 K": [0.62, 0.62, 0.62, 0.63], "900 K": [0.64, 0.64, 0.64, 0.65]}, "seebeck_mass_in_electron_masses": {"300 K": [6.3, 6.3, 6.2, 4.9], "600 K": [4.1, 4.1, 4.1, 3.5], "900 K": [3.2, 3.2, 3.1, 2.7]}, "highest_power_factor_over_relaxation_time_1e10_W_per_m_K2_s": {"300 K": 87, "600 K": 120, "900 K": 140}, "doping_at_that_power_factor_per_cm3": {"300 K": 5e+20, "600 K": 8e+20, "900 K": 9e+20}, "seebeck_coefficient_at_that_power_factor_microvolt_per_K": {"300 K": 188, "600 K": 189, "900 K": 190}, "gap_of_these_bands_eV": 2.62}, "ground_state": {"method": "r²SCAN", "program": "dft", "energy_above_hull_meV_per_atom": 0, "magnetic_order": "none"}, "notes_on_the_results": {"notes": ["The bands are r²SCAN's, corrected by a fit to HSE06's own levels at 50 k-points. Near the edges the fit misses a point that is left out of it by about 7 meV, on average.", "The bands have a gap of 2.62 eV, against a gap of 2.02 eV in r²SCAN with spin–orbit coupling.", "Within 0.3 eV of their top, the valence bands have maxima at a point near k = (0.11, 0.25, 0.25) (2 valleys). Here k is in the reciprocal axes of the conventional cell. Valleys with a barrier of under 15 meV between them count as one.", "The values without an axis are for grains of all orientations side by side. It can conduct under 5% as well along a as it does at best, so the coefficient there is of little use."]}, "run_times": {"this_property": ["r²SCAN+SOC single point with band energies, 10 runs (18 atoms, 36 k-points): from 8 s (bands at 8 k-points) to 38 s (bands at 133 k-points) on 16 vCPUs (Intel Xeon), summing to 4.0 min.", "Gaussian-process model of a hybrid's correction to the bands, 4 runs: 2 to 3 s each on 4 vCPUs, summing to 10 s.", "HSE06+SOC single point with band energies, 3 runs (18 atoms, 3×3×3 k-mesh, light settings): from 69 s (bands at 12 k-points) to 77 s (bands at 18 k-points) on 16 vCPUs (Intel Xeon), summing to 3.6 min.", "BoltzTraP2, band interpolation and Boltzmann transport (18 atoms, 7 bands, 570 irreducible k-points): 18 s on 4 vCPUs (AMD EPYC).", "BoltzTraP2, band interpolation and search for valleys (18 atoms, 7 bands, 570 irreducible k-points): 14 s on 4 vCPUs (AMD EPYC).", "Together these used 2.1 vCPU-hours."]}}